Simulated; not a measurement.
{"material": "amorphous SiO₂/largely crystalline HfO₂ with an oxide layer of 75% Lu and 25% Gd", "family": "dipole layers between amorphous silica and largely crystalline hafnia", "design": {"dopant": "Lu", "codopant": "Gd", "share": 25}, "added_cations_1e14_per_cm2": {"Gd": 1.81, "Lu": 5.44}, "method": "Learned potentials made this structure. NEP89 quenched the two films, and PET-MAD relaxed them, and then, with every mass set to 25 u, melted the middle of the stack at 5000 K, held it at 3200 K for 4.5 ps, cooled it to 1400 K in 9 ps and then to 100 K, and relaxed it. r²SCAN in VASP at 420 eV (PAW, Γ point, dipole correction) then relaxed it for up to 12 steps, towards 0.12 eV/Å. Atoms tagged 0 stayed where the potentials put them, and those tagged 2 moved as one body. A threshold shift is the vacuum step of a blank, which is the same stack with a layer of HfO₂, less this stack's. The learned potential is poor for open 4f shells, so it melted Y in place of Gd, and only the DFT relaxation tells the two apart. There Gd is trivalent, with its 4f electrons held in the core, so their levels are left out of the gap. Our DFT code has no PAW file of Eu, Gd or Yb with 4f in the core, so VASP calculated these cells. The undoped ones are our DFT code's.", "check_against_measurements": "This method missed its check: for six elements, differences between mean shifts were 0.32 V off, where 0.25 was allowed and predicting no change gives 0.44. That supports a large change's direction, and not its size. The other quantities are unchecked. Measured with Gd alone, in other stacks: about −0.35 V from a cap of unknown dose, though +0.11 V without the gate's silicon overlayer (Caraveo-Frescas et al., Applied Physics Letters, 2012). No measured shift was compared for Lu.", "limits": "There is no silicon channel, gate metal or fixed charge, and the layer was put at the interface by hand. The potentials have no explicit long-range electrostatics. PET-MAD's energies favour large dipoles more than r²SCAN's do, so it probably exaggerates differences between layers. The slab's free faces can set its gap. The melt's height is fixed by an assumed volume for each oxide, which the added thickness mostly repeats.", "note": "This is one small glass. Its step scatters from glass to glass by 0.6 to 1.2 V, depending on the layer, so only the mean of many is a prediction. A state's shares are of its weight inside VASP's PAW spheres, and another division would give other shares.", "zero_of_the_shifts": "The blank only adds HfO₂ to HfO₂, which should shift nothing, yet its vacuum step lies 0.26 ± 0.05 V from that of the stack with no layer, for an unknown cause. So the zero of these shifts is unsure by about that much, and those from the blank were mostly more negative than the measured ones.", "threshold_shift_of_all_cells_V": {"mean": -0.373, "standard_error": 0.072, "cells": 128, "mean_from_the_stack_with_no_layer": -0.108}, "r2SCAN": {"vacuum_step_hafnia_less_silica_eV": -2.41, "slab_gap_eV": 3.506, "highest_filled_state_shares": {"O": 0.92, "Si": 0.01, "Hf": 0.01, "Lu": 0.06, "Gd": 0.0}, "lowest_empty_state_shares": {"O": 0.14, "Si": 0.0, "Hf": 0.85, "Lu": 0.0, "Gd": 0.0}, "threshold_shift_V": 0.791, "largest_force_left_eV_per_angstrom": 0.103, "dopants": {"Gd": {"effective_coordination_number": 4.94, "oxygen_bond_angstrom": 2.286, "share_of_its_oxygens_on_Si": 0.45, "share_of_its_oxygens_on_Hf": 0.55}, "Lu": {"effective_coordination_number": 5.18, "oxygen_bond_angstrom": 2.184, "share_of_its_oxygens_on_Si": 0.54, "share_of_its_oxygens_on_Hf": 0.5}}, "Si_O_Si_bridges": 40, "oxygens_on_one_Si": 16, "O_O_bonds": 0}, "structure_from_the_learned_potentials": {"cell_angstrom": [10.5, 10.5, 29.0], "elements": "O O O O O O Si Si O Si Si O Si Si O O O Si O O O O O Si O Si O O O O O O Si O O Si Si Si O Si O O O O Si O O O Si O O Si Si Si O Si O O O Si O Si O O O Si O O O Si O O O Hf O Hf O O Hf O O O O O Hf Hf O O O O O O Hf O Hf O O O O Hf O O O O O O Hf Hf Hf Hf O O Hf O O O Hf Hf O O O Hf O O O Hf Hf Hf O Hf O O O Hf Hf O O Hf O O O O O Hf O O O Lu O O O O Gd Lu O O Gd Lu Lu O O Lu O Lu", "tags": "01001011010111000000111110000110010111011001010100001110001000111111111121122112221212221211211211112221111212112222212221212222212112111211211111111111111111111111", "positions_angstrom": [[6.141, 8.973, 7.302], [8.984, 0.296, 11.14], [9.391, 1.949, 9.062], [10.166, 5.298, 6.256], [2.625, 8.873, 11.2], [6.963, 2.756, 8.414], [8.339, 3.209, 9.161], [2.15, 9.027, 15.134], [1.742, 6.793, 5.484], [4.13, 8.769, 10.543], [8.683, 5.002, 6.862], [2.848, 9.49, 16.629], [8.893, 4.404, 11.797], [7.684, 2.745, 13.921], [5.403, 3.307, 6.457], [3.148, 7.397, 7.661], [1.824, 9.548, 7.985], [3.17, 6.574, 6.256], [3.683, 3.306, 8.434], [4.172, 9.455, 9.051], [8.89, 3.538, 13.166], [8.166, 8.309, 11.374], [0.832, 7.66, 9.81], [3.756, 3.556, 10.134], [6.755, 6.458, 10.33], [0.199, 6.823, 6.006], [8.494, 9.266, 6.578], [4.538, 7.1, 5.528], [6.724, 8.22, 5.007], [4.186, 2.392, 11.243], [1.694, 4.389, 13.11], [7.877, 6.436, 6.641], [0.592, 8.653, 8.572], [2.319, 4.254, 10.498], [10.077, 9.801, 9.055], [9.036, 0.41, 9.532], [1.264, 8.042, 11.316], [7.303, 7.016, 11.751], [7.638, 0.006, 8.816], [8.402, 6.666, 16.439], [6.239, 7.182, 12.971], [3.407, 5.007, 6.508], [8.854, 4.558, 8.435], [1.438, 6.56, 12.042], [5.357, 8.448, 5.945], [10.378, 4.599, 11.213], [4.016, 9.436, 6.287], [1.15, 4.161, 15.548], [8.147, 7.855, 5.796], [7.968, 3.675, 6.176], [6.979, 1.038, 6.469], [7.304, 10.127, 7.29], [4.984, 2.675, 12.694], [5.308, 5.979, 9.834], [8.498, 9.76, 13.521], [4.506, 4.257, 7.423], [0.11, 7.644, 7.408], [5.345, 5.358, 8.337], [6.974, 5.837, 16.375], [3.329, 9.028, 7.735], [9.567, 7.525, 5.028], [6.842, 2.643, 6.804], [8.028, 3.623, 10.687], [2.128, 7.366, 15.337], [6.587, 2.263, 12.756], [9.074, 9.456, 12.084], [4.284, 7.159, 10.201], [0.67, 9.578, 14.972], [4.869, 4.635, 10.592], [1.4, 4.93, 11.633], [3.259, 9.357, 14.038], [5.165, 9.357, 11.579], [10.261, 3.396, 23.992], [3.049, 0.721, 17.602], [0.109, 7.4, 20.011], [10.259, 10.087, 22.466], [5.01, 8.968, 22.179], [7.332, 4.962, 20.13], [5.009, 8.199, 20.08], [5.009, 6.246, 21.98], [5.01, 3.717, 22.17], [6.757, 3.397, 23.989], [2.864, 7.505, 19.817], [8.509, 8.972, 22.173], [5.31, 1.112, 19.825], [6.759, 4.835, 22.46], [10.262, 6.203, 23.931], [10.257, 0.953, 23.943], [5.503, 3.35, 17.615], [1.508, 8.967, 22.174], [10.187, 4.796, 20.328], [2.814, 4.448, 20.248], [1.508, 7.494, 23.563], [9.49, 5.951, 15.523], [1.526, 5.939, 19.698], [8.51, 3.722, 22.177], [6.894, 7.542, 20.004], [6.124, 10.429, 15.327], [6.823, 2.274, 20.03], [9.831, 0.21, 18.504], [5.017, 0.996, 21.982], [8.509, 6.249, 21.977], [3.256, 8.643, 23.993], [6.25, 9.948, 20.308], [3.509, 9.913, 20.316], [2.181, 5.798, 17.851], [6.614, 4.877, 18.133], [1.509, 2.248, 23.568], [8.658, 6.736, 19.983], [5.009, 7.496, 23.566], [0.421, 9.126, 18.085], [1.435, 3.367, 18.239], [10.261, 4.833, 22.46], [3.26, 6.2, 23.935], [1.514, 6.244, 21.977], [10.258, 8.644, 23.99], [3.259, 10.081, 22.465], [6.405, 9.24, 16.853], [6.758, 6.203, 23.934], [6.76, 8.645, 23.992], [8.51, 1.001, 21.982], [1.617, 2.519, 19.982], [1.511, 3.714, 22.173], [8.09, 8.217, 16.109], [3.26, 3.394, 23.99], [3.26, 4.833, 22.46], [8.508, 7.499, 23.562], [5.011, 2.249, 23.564], [3.262, 0.952, 23.935], [8.539, 3.209, 19.984], [1.505, 0.994, 21.985], [5.045, 8.444, 18.142], [8.064, 10.296, 17.6], [6.76, 10.087, 22.467], [3.479, 4.118, 17.869], [10.251, 9.988, 20.44], [8.658, 6.386, 18.036], [8.51, 2.249, 23.569], [5.092, 0.547, 17.787], [10.103, 2.029, 19.694], [6.764, 0.954, 23.942], [6.702, 3.618, 14.903], [3.576, 2.18, 19.259], [1.445, 9.091, 19.783], [8.432, 1.791, 14.991], [4.626, 4.2, 13.211], [3.933, 4.999, 15.91], [0.82, 5.937, 14.529], [10.41, 1.172, 16.844], [4.789, 5.687, 18.436], [4.332, 1.854, 13.969], [8.366, 3.616, 18.046], [10.111, 3.255, 16.669], [9.25, 10.257, 15.402], [1.615, 0.638, 19.027], [0.116, 8.864, 12.093], [5.679, 5.664, 14.543], [5.602, 1.945, 15.909], [3.685, 7.161, 16.949], [3.351, 2.306, 16.457], [8.317, 5.835, 12.275], [2.966, 3.519, 14.595], [5.286, 7.805, 15.558], [5.274, 9.174, 13.68]]}, "structure_after_r2SCAN": {"cell_angstrom": [10.5, 10.5, 29.0], "elements": "O O O O O O Si Si O Si Si O Si Si O O O Si O O O O O Si O Si O O O O O O Si O O Si Si Si O Si O O O O Si O O O Si O O Si Si Si O Si O O O Si O Si O O O Si O O O Si O O O Hf O Hf O O Hf O O O O O Hf Hf O O O O O O Hf O Hf O O O O Hf O O O O O O Hf Hf Hf Hf O O Hf O O O Hf Hf O O O Hf O O O Hf Hf Hf O Hf O O O Hf Hf O O Hf O O O O O Hf O O O Lu O O O O Gd Lu O O Gd Lu Lu O O Lu O Lu", "tags": "01001011010111000000111110000110010111011001010100001110001000111111111121122112221212221211211211112221111212112222212221212222212112111211211111111111111111111111", "positions_angstrom": [[6.141, 8.973, 7.302], [8.938, 0.176, 11.143], [9.391, 1.949, 9.062], [10.166, 5.298, 6.256], [2.648, 8.824, 11.174], [6.963, 2.756, 8.414], [8.338, 3.206, 9.16], [2.043, 8.511, 15.156], [1.742, 6.793, 5.484], [4.155, 8.756, 10.533], [8.683, 5.002, 6.862], [2.718, 9.04, 16.62], [8.869, 4.235, 11.897], [7.684, 2.335, 13.891], [5.403, 3.307, 6.457], [3.148, 7.397, 7.661], [1.824, 9.548, 7.985], [3.17, 6.574, 6.256], [3.683, 3.306, 8.434], [4.172, 9.455, 9.051], [8.832, 3.266, 13.198], [8.225, 8.08, 11.35], [0.857, 7.624, 9.771], [3.743, 3.455, 10.121], [6.787, 6.26, 10.356], [0.199, 6.823, 6.006], [8.494, 9.266, 6.578], [4.538, 7.1, 5.528], [6.724, 8.22, 5.007], [4.249, 2.22, 11.118], [1.837, 4.313, 13.138], [7.877, 6.436, 6.641], [0.592, 8.653, 8.572], [2.267, 4.047, 10.526], [10.077, 9.801, 9.055], [9.032, 0.4, 9.54], [1.308, 7.955, 11.282], [7.305, 6.838, 11.773], [7.638, 0.006, 8.816], [8.3, 6.161, 16.42], [6.166, 7.024, 12.926], [3.407, 5.007, 6.508], [8.854, 4.558, 8.435], [1.522, 6.459, 11.942], [5.357, 8.448, 5.945], [10.376, 4.501, 11.422], [4.016, 9.436, 6.287], [1.097, 3.606, 15.459], [8.147, 7.855, 5.796], [7.968, 3.675, 6.176], [6.979, 1.038, 6.469], [7.304, 10.127, 7.29], [5.01, 2.316, 12.607], [5.306, 5.915, 9.85], [8.492, 9.502, 13.473], [4.506, 4.257, 7.423], [0.11, 7.644, 7.408], [5.345, 5.358, 8.337], [6.855, 5.358, 16.367], [3.329, 9.028, 7.735], [9.567, 7.525, 5.028], [6.842, 2.643, 6.804], [8.034, 3.558, 10.703], [2.12, 6.861, 15.402], [6.616, 1.9, 12.683], [9.083, 9.289, 12.024], [4.363, 7.158, 10.196], [0.511, 8.905, 14.973], [4.767, 4.604, 10.609], [1.443, 4.831, 11.667], [3.109, 8.908, 14.037], [5.161, 9.336, 11.609], [10.19, 2.69, 23.89], [2.924, 0.278, 17.52], [0.046, 6.763, 19.955], [10.188, 9.381, 22.364], [4.939, 8.262, 22.077], [7.25, 4.29, 20.067], [4.942, 7.497, 19.984], [4.938, 5.54, 21.878], [4.939, 3.011, 22.068], [6.686, 2.691, 23.887], [2.788, 6.856, 19.727], [8.438, 8.266, 22.072], [5.235, 0.416, 19.735], [6.688, 4.129, 22.358], [10.191, 5.497, 23.83], [10.186, 0.247, 23.841], [5.421, 2.822, 17.576], [1.437, 8.261, 22.073], [10.104, 4.149, 20.242], [2.73, 3.804, 20.152], [1.438, 6.788, 23.462], [9.385, 5.438, 15.508], [1.452, 5.316, 19.639], [8.439, 3.016, 22.076], [6.823, 6.85, 19.937], [6.085, 10.009, 15.279], [6.757, 1.569, 19.948], [9.765, -0.42, 18.447], [4.946, 0.29, 21.88], [8.438, 5.543, 21.875], [3.185, 7.937, 23.892], [6.172, 9.258, 20.231], [3.432, 9.243, 20.262], [2.114, 5.17, 17.794], [6.533, 4.338, 18.09], [1.438, 1.542, 23.466], [8.611, 6.096, 19.932], [4.938, 6.79, 23.464], [0.314, 8.48, 18.014], [1.448, 2.64, 18.13], [10.19, 4.127, 22.358], [3.189, 5.494, 23.834], [1.443, 5.538, 21.876], [10.187, 7.938, 23.889], [3.188, 9.375, 22.364], [6.272, 8.75, 16.782], [6.688, 5.497, 23.833], [6.689, 7.939, 23.89], [8.439, 0.295, 21.881], [1.53, 1.859, 19.901], [1.44, 3.009, 22.072], [7.987, 7.708, 16.066], [3.19, 2.688, 23.889], [3.189, 4.127, 22.359], [8.438, 6.793, 23.46], [4.94, 1.543, 23.463], [3.191, 0.246, 23.833], [8.434, 2.56, 19.862], [1.434, 0.288, 21.883], [4.983, 7.867, 18.085], [7.984, 9.758, 17.55], [6.689, 9.381, 22.365], [3.426, 3.547, 17.836], [10.19, 9.336, 20.358], [8.582, 5.819, 17.995], [8.439, 1.543, 23.467], [4.974, -0.024, 17.69], [10.025, 1.406, 19.619], [6.693, 0.248, 23.841], [6.663, 3.11, 14.918], [3.515, 1.517, 19.236], [1.383, 8.458, 19.677], [8.531, 1.384, 14.91], [4.656, 3.823, 13.177], [3.914, 4.537, 15.872], [0.765, 5.47, 14.662], [10.368, 0.535, 16.796], [4.723, 5.145, 18.45], [4.319, 1.461, 13.846], [8.262, 3.034, 17.96], [9.979, 2.625, 16.489], [9.156, 9.734, 15.377], [1.536, -0.007, 18.966], [0.147, 8.787, 12.026], [5.701, 5.313, 14.435], [5.497, 1.488, 15.832], [3.654, 6.57, 16.921], [3.331, 1.843, 16.352], [8.201, 5.614, 12.435], [2.965, 3.136, 14.521], [5.184, 7.398, 15.517], [5.126, 8.876, 13.647]]}, "run_times": ["melt and quench of 2 cells with the learned potential PET-MAD, 64 runs (164 atoms): 4,223 to 5,994 s each on 4 vCPUs (AMD EPYC).", "r²SCAN relaxation in VASP, 128 runs (164 atoms): 2,207 to 19,687 s each on 16 vCPUs (AMD EPYC, Intel Xeon).", "HSE06 single point in VASP, 4 runs (164 atoms): 1,446 to 2,193 s each on 16 vCPUs (AMD EPYC)."]}